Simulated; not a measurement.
{"material": "LaZn₅ on ZnO(0001)", "family": "contacts to zinc oxide and gallium oxide", "design": {"semiconductor": "ZnO", "face": "(0001)", "contact": "LaZn5"}, "name": "LaZn₅ on ZnO(0001)", "semiconductor": "ZnO", "semiconductor_face": "(0001)", "contact": "LaZn5", "contact_structure": "relaxed from COD 2233312", "contact_space_group": "P6/mmm", "spin": "none, so any magnetic order is left out", "terminating_element": null, "segregated_element": null, "method": "Periodic cells of alternating semiconductor and contact, each with two interfaces and its own orientation of the contact, which takes the strain. The learned potential PET-MAD chose each cell's endings and arrangement. Our DFT code then relaxed all but the semiconductor's middle in r²SCAN (PAW, 480 eV). A barrier joins r²SCAN's Fermi level to the bulk's HSE06 band edges through the electrostatic potential in that middle, with spin–orbit coupling in the valence edge. It is the named face's, and the interface energy is the mean of that face's and the opposite one's. The interface energy is against the bulk semiconductor and the strained contact, whose strain energy is the learned potential's, at the chemical potentials given, which are in the middle of any range that is left free, and against the pure element for any added atoms. That with no reservoir has each cell at the potentials that favour it least, of those that the two crystals allow. A relaxation has settled once its forces are under 0.12 eV/Å and the next step promises under 0.03 eV, or once they are under 0.35 eV/Å and two steps have gained under 0.03 eV.", "check_against_measurements": {"summary": "This method failed its comparison with measurements on such contacts. Against published electron barriers of 28 contacts on ZnO and β-Ga₂O₃, it was 0.57 eV off (root mean square), and 0.28 eV too low on average. The difference between two contacts was 0.75 eV off, which is worse than the 0.25 eV of predicting none, as it makes barriers vary with the metal far more than measured ones do. Compounds and interface energies are unchecked. That comparison came before the search was made to favour stoichiometric faces, and a rerun of most of its cases was still worse than predicting none. The calculated gaps of ZnO and β-Ga₂O₃ are only 2.50 and 4.19 eV, against a measured 3.35 (as quoted in Allen's thesis, University of Canterbury, 2008) and 4.88 (as quoted by Mock et al., Physical Review B 96, 245205, 2017), so hole barriers are probably too low. So these values are this method's, and aren't known to be a real contact's.", "properties": {}}, "notes": ["on this polar face the barrier is rough, as the potential's slope in the semiconductor's middle is followed in a straight line to the face", "every interface is clean and at 0 K; the search lets the outer 3 to 4 Å of each crystal mix, which for a reactive metal can take up most or all of the contact, as that may be only 11 Å thick", "the search is short and can miss the lowest arrangement, and the barriers have no image lowering or band bending", "the k-mesh is shifted to leave out the zone's centre, so states at a band's very edge aren't sampled; a negative barrier means that the Fermi level lies in the band, and its size is rough", "VASP supplied the band edges' small steps from the k-mesh to the true extrema, and the spin–orbit shift", "in choosing the cells, any more or less O than a stoichiometric face has was priced at whichever end of the semiconductor's range of chemical potentials favours it least", "the search could add or remove outer atoms, so the element that meets the contact needn't be the one that usually ends this face"], "caution": "Some of these results are doubtful; see the notes after them.", "electron_barrier_eV": -0.55, "hole_barrier_eV": 3.05, "hse06_band_gap_eV": 2.5, "interface_energy_J_per_m2": -0.87, "interface_energy_with_no_reservoir_J_per_m2": 0.42, "values_are": "means over the cells", "cells_without_a_result": 0, "barrier_standard_error_eV": 0.27, "barrier_standard_error_is": "from the 0.27 eV by which such a contact's cells usually scatter", "chemical_potentials_against_the_elements_eV": {"Zn": -0.21, "O": -3.06, "La": -1.05}, "cells": [{"contact_face": "(0001)", "contact_strains_percent": [3.4, 3.4], "area_angstrom2": 27.3, "formula": "La7O27Zn41", "electron_barrier_eV": -0.55, "hole_barrier_eV": 3.05, "interface_energy_J_per_m2": -0.87, "rough_electron_barrier_at_the_opposite_face_eV": 0.91, "depth_of_the_deepest_atom_whose_bonding_differs_from_the_bulks_angstrom": 5.8, "k_mesh": [6, 6, 1], "largest_force_eV_per_angstrom": 0.104, "relaxation_settled": true, "thickest_mixed_layer_angstrom": 2.3, "contact_atoms": 24, "contact_atoms_over_3.6_angstrom_from_the_semiconductors": 14, "structure_from_the_learned_potential": {"lattice_angstrom": [[0.0, 5.61, 0.0], [-4.858, -2.805, 0.0], [-1.057, -0.411, 41.596]], "species": ["Zn", "Zn", "Zn", "Zn", "Zn", "La", "O", "O", "La", "O", "O", "Zn", "Zn", "Zn", "O", "O", "O", "Zn", "Zn", "Zn", "O", "O", "O", "Zn", "Zn", "Zn", "O", "O", "O", "Zn", "Zn", "Zn", "O", "O", "O", "Zn", "Zn", "Zn", "O", "O", "O", "Zn", "Zn", "Zn", "O", "O", "O", "Zn", "Zn", "Zn", "Zn", "Zn", "Zn", "O", "O", "La", "O", "La", "O", "O", "La", "Zn", "Zn", "Zn", "Zn", "Zn", "La", "Zn", "Zn", "Zn", "Zn", "Zn", "La", "Zn", "Zn"], "cartesian_positions_angstrom": [[-1.929, 1.538, -17.86], [-4.392, 2.984, -17.714], [-4.332, 0.205, -17.714], [-0.241, 1.603, -15.773], [-3.612, 1.592, -15.714], [-1.965, 4.318, -15.292], [-1.917, 1.969, -14.717], [-1.87, -0.719, -13.288], [-1.192, 1.246, -12.493], [-0.049, 0.098, -10.738], [-1.635, 2.705, -10.683], [-1.764, -0.942, -10.172], [-3.341, 1.708, -10.121], [-4.559, -0.76, -9.996], [-1.622, 4.665, -8.175], [-3.257, 1.87, -8.146], [-4.836, -0.927, -8.07], [-1.633, 2.801, -7.538], [-0.018, 5.6, -7.522], [-3.203, 0.012, -7.47], [-3.233, 0.002, -5.511], [-0.004, -0.002, -5.54], [-1.623, 2.806, -5.549], [-0.008, 1.868, -4.918], [-1.613, 4.665, -4.906], [-3.24, 1.88, -4.909], [0.0, 1.87, -2.929], [-1.619, 4.675, -2.929], [-3.239, 1.87, -2.929], [-3.239, 0.0, -2.296], [0.0, 0.0, -2.296], [-1.619, 2.805, -2.296], [-3.239, 0.0, -0.316], [0.0, 0.0, -0.316], [-1.619, 2.805, -0.316], [0.0, 1.87, 0.316], [-1.619, 4.675, 0.316], [-3.239, 1.87, 0.316], [0.0, 1.87, 2.296], [-1.619, 4.675, 2.296], [-3.239, 1.87, 2.296], [-3.239, 0.0, 2.929], [0.0, 0.0, 2.929], [-1.619, 2.805, 2.929], [-3.241, -0.034, 4.888], [0.038, 0.029, 4.922], [-1.666, 2.81, 4.986], [0.117, 1.822, 5.772], [-1.588, 4.718, 5.325], [-3.307, 1.791, 5.703], [-1.519, 2.657, 7.304], [-4.087, 0.964, 7.901], [-2.808, 3.643, 9.096], [-4.406, 2.414, 9.39], [-3.404, -0.157, 9.433], [-1.269, 0.99, 9.907], [-1.807, 3.13, 10.929], [-4.426, 0.949, 11.221], [-4.621, -1.52, 11.838], [-2.294, 0.296, 12.066], [-2.783, 3.908, 13.098], [-1.003, 0.943, 13.445], [-4.615, 1.297, 14.171], [-0.612, 2.424, 15.661], [-2.858, 1.122, 15.764], [-0.648, -0.132, 15.865], [-2.985, -1.641, 17.771], [-1.375, 1.226, 17.83], [-4.604, 1.116, 17.691], [-0.549, 2.587, 19.79], [-3.004, 1.16, 19.798], [-0.556, -0.248, 19.754], [-2.988, -1.633, 21.806], [-1.315, 1.168, 21.803], [-4.66, 1.186, 21.807]]}, "structure_relaxed_in_r2scan": {"lattice_angstrom": [[0.0, 5.61, 0.0], [-4.858, -2.805, 0.0], [-1.104, -0.458, 41.793]], "species": ["Zn", "Zn", "Zn", "Zn", "Zn", "La", "O", "O", "La", "O", "O", "Zn", "Zn", "Zn", "O", "O", "O", "Zn", "Zn", "Zn", "O", "O", "O", "Zn", "Zn", "Zn", "O", "O", "O", "Zn", "Zn", "Zn", "O", "O", "O", "Zn", "Zn", "Zn", "O", "O", "O", "Zn", "Zn", "Zn", "O", "O", "O", "Zn", "Zn", "Zn", "Zn", "Zn", "Zn", "O", "O", "La", "O", "La", "O", "O", "La", "Zn", "Zn", "Zn", "Zn", "Zn", "La", "Zn", "Zn", "Zn", "Zn", "Zn", "La", "Zn", "Zn"], "cartesian_positions_angstrom": [[-1.888, 1.547, -17.914], [-4.297, 2.987, -17.785], [-4.275, 0.19, -17.782], [-0.214, 1.581, -15.823], [-3.548, 1.588, -15.785], [-1.904, 4.324, -15.287], [-1.876, 1.955, -14.744], [-1.768, -0.735, -13.276], [-1.166, 1.264, -12.488], [-0.082, 0.113, -10.698], [-1.669, 2.683, -10.658], [-1.754, -0.978, -10.168], [-3.385, 1.702, -10.108], [-4.565, -0.737, -9.974], [-1.651, 4.666, -8.166], [-3.282, 1.865, -8.125], [-4.858, -0.922, -8.052], [-1.659, 2.802, -7.539], [-0.043, 5.602, -7.528], [-3.225, 0.012, -7.459], [-3.242, 0.002, -5.495], [-0.016, -0.003, -5.535], [-1.635, 2.805, -5.543], [-0.019, 1.868, -4.92], [-1.622, 4.665, -4.906], [-3.252, 1.882, -4.911], [0.0, 1.87, -2.929], [-1.619, 4.675, -2.929], [-3.239, 1.87, -2.929], [-3.239, 0.0, -2.296], [0.0, 0.0, -2.296], [-1.619, 2.805, -2.296], [-3.239, 0.0, -0.316], [0.0, 0.0, -0.316], [-1.619, 2.805, -0.316], [0.0, 1.87, 0.316], [-1.619, 4.675, 0.316], [-3.239, 1.87, 0.316], [0.0, 1.87, 2.296], [-1.619, 4.675, 2.296], [-3.239, 1.87, 2.296], [-3.239, 0.0, 2.929], [0.0, 0.0, 2.929], [-1.619, 2.805, 2.929], [-3.212, -0.054, 4.879], [0.054, 0.006, 4.916], [-1.607, 2.796, 4.949], [0.142, 1.801, 5.75], [-1.572, 4.714, 5.44], [-3.255, 1.776, 5.64], [-1.546, 2.751, 7.221], [-4.146, 1.154, 7.864], [-3.253, 4.005, 8.362], [-4.488, 2.654, 9.222], [-3.452, 0.035, 9.422], [-1.349, 1.158, 9.984], [-1.69, 3.166, 11.189], [-4.467, 1.248, 11.185], [-4.7, -1.965, 11.89], [-2.517, 0.458, 12.252], [-2.819, 3.922, 13.109], [-1.066, 0.966, 13.541], [-4.647, 1.082, 14.213], [-0.601, 2.33, 15.801], [-2.847, 1.085, 15.839], [-0.586, -0.212, 15.867], [-2.937, -1.714, 17.81], [-1.335, 1.106, 17.924], [-4.575, 1.074, 17.79], [-0.518, 2.506, 19.883], [-2.968, 1.113, 19.894], [-0.506, -0.292, 19.878], [-2.975, -1.696, 21.995], [-1.319, 1.109, 21.937], [-4.63, 1.106, 21.904]]}}], "notes_on_the_results": {"notes": ["in cell 1 one or more of the contact's atoms have at least four O neighbours, as in their oxide, which the mixed layer's thickness can miss; the barrier is that of this reacted interface", "at electron barriers under 0.37 eV the Fermi level is inside r²SCAN's own conduction band, whose electrons may hold the barrier up", "in its cell the two crystals have mixed, so the interface isn't abrupt: the barrier there is that of the mixed layer found, and not of the contact's own crystal and face, and the interface energy includes the heat of that reaction, as far as this thin cell and short search let it go", "the search could add or remove atoms at the chemical potentials given, as if from a reservoir, and the interface energy includes what that gained; had the two crystals been their only source, with pure elements left over, the same cells would give 0.42 J/m², or less if those elements reacted in turn"]}, "run_times": ["structure search with the learned potential PET-MAD (75 atoms): 396 s on 16 vCPUs (AMD EPYC).", "r²SCAN relaxation in our DFT code (75 atoms): 962 s on 16 vCPUs (Intel Xeon).", "r²SCAN single point in our DFT code (75 atoms): 347 s on 16 vCPUs (Intel Xeon)."]}